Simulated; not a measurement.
{"formula": "LiZn(CO3)(OH)", "space_group": "Pmn2_1", "property": "point defect", "of": {"defect": "interstitial H"}, "method": {"name": "HSE06 supercell at one k-point, with the atoms held where r²SCAN left them after a search in PBEsol, and corrected for its size", "program": "VASP 6.6.1, with our DFT code for the band gap and the permittivities, and pydefect 0.10.1 for the correction", "known_error": "Hydrogen's levels were 0.09 eV from measured ones on average in eight semiconductors, though in wide gaps it came out deep where a shallow state is also seen."}, "notes": ["Charges from +1 to −1 were calculated, in a supercell of 96 atoms whose images lie 10.6 Å apart. There, at one mean-value k-point, away from Γ, VASP relaxed eleven defect structures with PBEsol, and then, with r²SCAN, the best at each charge that the defect held. A relaxation stops, often at its first step in the second functional, once it is predicted to gain under 4 meV more in the first or 8 meV in the second, and that gain is counted. One that runs out of steps may have up to 50 meV left. The size correction (after Kumagai and Oba) uses a static permittivity of 4.6 to 7.7 by axis.", "Only its likeliest places were calculated, so a lower one may have been missed. Only the nearest neighbours are listed, so longer bonds may be left out.", "The remaining notes are on the crystal's structure and ground state.", "The gap in r²SCAN is typically 20 to 30% too narrow, by our tests."], "caution": "Some of these results are doubtful; see the notes after them.", "structure": {"cell": {"a": 3.305, "b": 5.292, "c": 9.531}, "sites": [["Li", "2a", 0, 0.1668, 0], ["Zn", "2a", 0, 0.4295, 0.338], ["H", "2a", 0, 0.6283, 0.029], ["C", "2a", 0, 0.9413, 0.2715], ["O", "2a", 0, 0.1485, 0.1996], ["O", "2a", 0, 0.5258, 0.9436], ["O", "2a", 0, 0.728, 0.2079], ["O", "2a", 0, 0.9549, 0.4061]], "relaxed_in": "r²SCAN", "starting_structure": "a calculated one from the Open Quantum Materials Database"}, "values": {"host_band_gap_eV": 5.92, "stable_charges": [1, -1], "transition_levels": [{"charges": "+1/-1", "above_valence_band_eV": 3.83, "below_conduction_band_eV": 2.1}]}, "ground_state": {"method": "r²SCAN", "program": "our DFT code", "energy_above_hull_meV_per_atom": 0, "magnetic_order": "none"}, "notes_on_the_results": {"notes": ["VASP then ran HSE06 on three of the defect's structures and on the perfect cell, with the atoms held. Those are the states that were stable in r²SCAN or might become so, and the hybrid hasn't tested any other charge. The valence-band top is the perfect cell's highest level, moved by r²SCAN's step from its k-point to the true top, and the gap of 5.9 eV is HSE06's by our DFT code.", "As the Fermi level rises through the gap, the defect's charge goes from +1 to −1. (+1/−1) lies 3.83 eV above the valence-band top and 2.10 eV below the conduction-band bottom. It takes more than one electron at once (negative U), and there the charge 0 lies 1.59 eV higher.", "Counting from the valence-band top, the study from r²SCAN's energies, in the same gap, has (+1/−1) at 3.71 eV.", "At a charge of +1, it has 1 O at 1.00 Å, and one Li atom has moved 1.1 Å away from it. At a charge of −1, it has 1 C at 1.11 Å.", "HSE06 often makes so wide a gap too narrow, by a few tenths of an eV or, in the widest, by over 2 eV, so levels may lie further from one edge or both than is given, and one just inside the true gap may be missed."]}, "run_times": {"this_property": ["Our DFT code, r²SCAN single point (16 atoms, 60 k-points): 9 s on 4 vCPUs (Intel Xeon).", "Our DFT code, HSE06 single point with band energies (16 atoms, 30 k-points, bands at 3 k-points): 36 s on 16 vCPUs (AMD EPYC).", "Our DFT code, r²SCAN single point with band energies (16 atoms, 150 k-points, bands at 4 k-points): 14 s on 4 vCPUs (Intel Xeon).", "Our DFT code, r²SCAN DFPT Γ-point phonons, permittivity and Born charges with their ground state (16 atoms, 60 k-points, further k-points of its own for the field's response): 35 s on 16 vCPUs (AMD EPYC).", "pydefect, finite-size charge corrections, 13 runs: 2 to 4 s each on 4 vCPUs, summing to 37 s.", "Its runs, timed or not, include those on the perfect crystal, and the semilocal search for the defect's structures."]}}